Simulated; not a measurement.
{"formula": "C9H7BrCuN3O2", "space_group": "P-1", "property": "infrared spectrum", "method": {"name": "r²SCAN+rVV10, from the harmonic vibrations at Γ and the Born charges, with the response to a field in r²SCAN", "program": "dft", "known_error": "In our tests of r²SCAN on 200 measured infrared and Raman lines of 41 crystals, half of the frequencies were within 1.6% and nine in ten within 7%, soft ones worst, but no intensity was compared with a measurement."}, "notes": ["By symmetry, the optical modes are 69Ag, seen in Raman spectra alone; and 66Au, seen in infrared spectra alone.", "Only a few kinds of bond are examined in naming a mode's motion, so it may also stretch others.", "The lines are at their harmonic, transverse frequencies. Stability away from Γ wasn't calculated. Intensities are areas, averaged over directions and for a mole of the formula as it's written. A relative one has the largest as 100, and is null where symmetry forbids the line. Only the main shares of the kinetic energy are given.", "The remaining notes are on the crystal's structure and ground state.", "r²SCAN binds monovalent Cu in halides too weakly against divalent Cu and the metal, by 0.3 to 0.5 eV for each Cu atom in our tests against measurement. So it makes the real CuCl, CuBr and CuI unstable, and halides with less Cu too stable.", "r²SCAN+rVV10 puts Cu's and Ag's filled d levels too high, so such a compound's gap is typically 0.6 to 1.1 eV too narrow, and can close."], "caution": "Some of these results are doubtful; see the notes after them.", "structure": {"cell": {"a": 3.817, "b": 6.545, "c": 18.877, "alpha": 93.52, "beta": 91.83, "gamma": 96.35}, "sites": [["Cu", "2i", 0.1232, 0.198, 0.0222], ["C", "2i", -0.0036, 0.9107, 0.8284], ["C", "2i", 0.1529, 0.6196, 0.8501], ["C", "2i", 0.2036, 0.8342, 0.4307], ["C", "2i", 0.474, 0.3469, 0.746], ["C", "2i", 0.3789, 0.5392, 0.7302], ["C", "2i", 0.442, 0.5116, 0.3894], ["C", "2i", 0.3482, 0.7053, 0.3745], ["C", "2i", 0.6106, 0.2255, 0.6935], ["C", "2i", 0.4215, 0.6113, 0.6627], ["O", "2i", 0.1733, 0.78, 0.492], ["O", "2i", 0.1117, 0.0097, 0.4103], ["N", "2i", -0.0023, 0.2254, 0.1198], ["N", "2i", 0.1303, 0.8487, 0.7688], ["N", "2i", 0.2309, 0.6619, 0.783], ["H", "2i", 0.1113, 0.9444, 0.1639], ["H", "2i", 0.2106, 0.4835, 0.8757], ["H", "2i", 0.0076, 0.0892, 0.4509], ["H", "2i", 0.4416, 0.2914, 0.7986], ["H", "2i", 0.4072, 0.4571, 0.442], ["H", "2i", 0.6843, 0.0757, 0.7049], ["H", "2i", 0.345, 0.7605, 0.6516], ["Br", "2i", 0.4027, 0.7583, 0.053]], "relaxed_in": "r²SCAN+rVV10", "starting_structure": "a measured one from the Crystallography Open Database"}, "values": {"infrared_active_lines": 66, "strongest_line_cm-1": 2858, "its_intensity_km_per_mol": 7416, "total_intensity_km_per_mol": 13526, "highest_polar_longitudinal_frequency_cm-1": 3249, "lines": [{"frequency_cm-1": 21, "symmetry": "Au", "relative_intensity": 0, "raman_active": false, "kinetic_energy": "C 30%, O 24%, Cu 22%"}, {"frequency_cm-1": 31, "symmetry": "Ag", "relative_intensity": null, "raman_active": true, "kinetic_energy": "C 55%, N 24%", "motion": "shifts C₉H₇O₂N₃ groups"}, {"frequency_cm-1": 41, "symmetry": "Ag", "relative_intensity": null, "raman_active": true, "kinetic_energy": "Cu 45%, Br 44%"}, {"frequency_cm-1": 48, "symmetry": "Au", "relative_intensity": 0, "raman_active": false, "kinetic_energy": "Cu 39%, C 26%, O 20%"}, {"frequency_cm-1": 55, "symmetry": "Au", "relative_intensity": 0, "raman_active": false, "kinetic_energy": "C 33%, O 25%, N 24%"}, {"frequency_cm-1": 56, "symmetry": "Au", "relative_intensity": 0, "raman_active": false, "kinetic_energy": "Br 69%"}, {"frequency_cm-1": 59, "symmetry": "Ag", "relative_intensity": null, "raman_active": true, "kinetic_energy": "C 43%, N 22%, Br 19%", "motion": "shifts C₉H₇O₂N₃ groups"}, {"frequency_cm-1": 71, "symmetry": "Ag", "relative_intensity": null, "raman_active": true, "kinetic_energy": "Cu 59%, Br 34%"}, {"frequency_cm-1": 74, "symmetry": "Ag", "relative_intensity": null, "raman_active": true, "kinetic_energy": "O 46%, C 35%", "motion": "turns C₉H₇O₂N₃ groups"}, {"frequency_cm-1": 81, "symmetry": "Ag", "relative_intensity": null, "raman_active": true, "kinetic_energy": "O 57%, C 15%"}, {"frequency_cm-1": 87, "symmetry": "Ag", "relative_intensity": null, "raman_active": true, "kinetic_energy": "C 30%, Cu 23%, Br 18%"}, {"frequency_cm-1": 96, "symmetry": "Ag", "relative_intensity": null, "raman_active": true, "kinetic_energy": "Br 41%, C 26%, Cu 15%"}, {"frequency_cm-1": 96, "symmetry": "Au", "relative_intensity": 0, "raman_active": false, "kinetic_energy": "O 50%, C 22%"}, {"frequency_cm-1": 105, "symmetry": "Au", "relative_intensity": 0, "raman_active": false, "kinetic_energy": "O 34%, C 27%, Cu 18%"}, {"frequency_cm-1": 110, "symmetry": "Ag", "relative_intensity": null, "raman_active": true, "kinetic_energy": "C 50%, N 24%"}, {"frequency_cm-1": 111, "symmetry": "Au", "relative_intensity": 0, "raman_active": false, "kinetic_energy": "C 59%", "motion": "turns C₉H₇O₂N₃ groups"}, {"frequency_cm-1": 112, "symmetry": "Au", "relative_intensity": 0, "raman_active": false, "kinetic_energy": "C 42%, O 20%, N 16%", "motion": "bends C₉H₇O₂N₃ groups"}, {"frequency_cm-1": 119, "symmetry": "Ag", "relative_intensity": null, "raman_active": true, "kinetic_energy": "C 45%, Cu 16%, Br 15%"}, {"frequency_cm-1": 126, "symmetry": "Ag", "relative_intensity": null, "raman_active": true, "kinetic_energy": "Br 31%, C 26%, Cu 20%"}, {"frequency_cm-1": 128, "symmetry": "Au", "relative_intensity": 0, "raman_active": false, "kinetic_energy": "Br 27%, C 26%, Cu 25%"}, {"frequency_cm-1": 135, "symmetry": "Ag", "relative_intensity": null, "raman_active": true, "kinetic_energy": "C 39%, O 22%, N 16%"}, {"frequency_cm-1": 144, "symmetry": "Au", "relative_intensity": 0, "raman_active": false, "kinetic_energy": "C 33%, Br 30%, N 19%"}, {"frequency_cm-1": 149, "symmetry": "Ag", "relative_intensity": null, "raman_active": true, "kinetic_energy": "C 41%, O 26%, N 17%", "motion": "bends C₉H₇O₂N₃ groups"}, {"frequency_cm-1": 151, "symmetry": "Au", "relative_intensity": 0, "raman_active": false, "kinetic_energy": "Br 39%, C 26%"}, {"frequency_cm-1": 158, "symmetry": "Ag", "relative_intensity": null, "raman_active": true, "kinetic_energy": "Br 44%, C 25%"}, {"frequency_cm-1": 211, "symmetry": "Au", "relative_intensity": 0, "raman_active": false, "kinetic_energy": "C 34%, Cu 21%, N 18%", "motion": "bends C₉H₇O₂N₃ groups"}, {"frequency_cm-1": 212, "symmetry": "Ag", "relative_intensity": null, "raman_active": true, "kinetic_energy": "C 37%, O 28%, N 17%", "motion": "bends C₉H₇O₂N₃ groups"}, {"frequency_cm-1": 221, "symmetry": "Au", "relative_intensity": 0, "raman_active": false, "kinetic_energy": "C 42%, N 40%", "motion": "bends C₉H₇O₂N₃ groups"}, {"frequency_cm-1": 227, "symmetry": "Ag", "relative_intensity": null, "raman_active": true, "kinetic_energy": "N 40%, C 37%", "motion": "bends C₉H₇O₂N₃ groups"}, {"frequency_cm-1": 241, "symmetry": "Au", "relative_intensity": 0, "raman_active": false, "kinetic_energy": "Cu 35%, C 24%, N 19%"}, {"frequency_cm-1": 249, "symmetry": "Ag", "relative_intensity": null, "raman_active": true, "kinetic_energy": "Cu 46%, C 21%"}, {"frequency_cm-1": 280, "symmetry": "Ag", "relative_intensity": null, "raman_active": true, "kinetic_energy": "O 39%, C 33%, N 16%", "motion": "bends C₉H₇O₂N₃ groups"}, {"frequency_cm-1": 311, "symmetry": "Au", "relative_intensity": 0, "raman_active": false, "kinetic_energy": "C 37%, O 29%, N 20%", "motion": "bends C₉H₇O₂N₃ groups"}, {"frequency_cm-1": 323, "symmetry": "Au", "relative_intensity": 0, "raman_active": false, "kinetic_energy": "C 38%, O 28%, N 19%", "motion": "bends C₉H₇O₂N₃ groups"}, {"frequency_cm-1": 344, "symmetry": "Au", "relative_intensity": 0, "raman_active": false, "kinetic_energy": "C 64%, N 21%", "motion": "bends C₉H₇O₂N₃ groups"}, {"frequency_cm-1": 346, "symmetry": "Ag", "relative_intensity": null, "raman_active": true, "kinetic_energy": "C 61%, N 20%", "motion": "bends C₉H₇O₂N₃ groups"}, {"frequency_cm-1": 354, "symmetry": "Ag", "relative_intensity": null, "raman_active": true, "kinetic_energy": "C 40%, O 26%, N 23%", "motion": "bends C₉H₇O₂N₃ groups"}, {"frequency_cm-1": 416, "symmetry": "Au", "relative_intensity": 0, "raman_active": false, "kinetic_energy": "C 72%, H 28%", "motion": "bends C₉H₇O₂N₃ groups"}, {"frequency_cm-1": 417, "symmetry": "Ag", "relative_intensity": null, "raman_active": true, "kinetic_energy": "C 72%, H 28%", "motion": "bends C₉H₇O₂N₃ groups"}, {"frequency_cm-1": 464, "symmetry": "Ag", "relative_intensity": null, "raman_active": true, "kinetic_energy": "C 46%, N 29%, O 16%", "motion": "bends C₉H₇O₂N₃ groups"}, {"frequency_cm-1": 477, "symmetry": "Au", "relative_intensity": 0, "raman_active": false, "kinetic_energy": "C 49%, N 31%", "motion": "bends C₉H₇O₂N₃ groups"}, {"frequency_cm-1": 513, "symmetry": "Au", "relative_intensity": 0, "raman_active": false, "kinetic_energy": "C 66%, H 24%", "motion": "bends C₉H₇O₂N₃ groups"}, {"frequency_cm-1": 515, "symmetry": "Ag", "relative_intensity": null, "raman_active": true, "kinetic_energy": "C 64%, H 23%", "motion": "bends C₉H₇O₂N₃ groups"}, {"frequency_cm-1": 520, "symmetry": "Au", "relative_intensity": 0, "raman_active": false, "kinetic_energy": "C 58%, O 21%", "motion": "bends C₉H₇O₂N₃ groups"}, {"frequency_cm-1": 525, "symmetry": "Ag", "relative_intensity": null, "raman_active": true, "kinetic_energy": "C 54%, O 23%", "motion": "bends C₉H₇O₂N₃ groups"}, {"frequency_cm-1": 544, "symmetry": "Ag", "relative_intensity": null, "raman_active": true, "kinetic_energy": "C 46%, O 42%", "motion": "bends C₉H₇O₂N₃ groups"}, {"frequency_cm-1": 577, "symmetry": "Au", "relative_intensity": 2, "raman_active": false, "kinetic_energy": "O 58%, C 34%", "motion": "bends C₉H₇O₂N₃ groups"}, {"frequency_cm-1": 642, "symmetry": "Au", "relative_intensity": 0, "raman_active": false, "kinetic_energy": "C 93%", "motion": "bends C₉H₇O₂N₃ groups"}, {"frequency_cm-1": 643, "symmetry": "Ag", "relative_intensity": null, "raman_active": true, "kinetic_energy": "C 92%", "motion": "bends C₉H₇O₂N₃ groups"}, {"frequency_cm-1": 647, "symmetry": "Au", "relative_intensity": 0, "raman_active": false, "kinetic_energy": "N 51%, H 27%, C 21%", "motion": "bends C₉H₇O₂N₃ groups"}, {"frequency_cm-1": 647, "symmetry": "Ag", "relative_intensity": null, "raman_active": true, "kinetic_energy": "N 51%, H 27%, C 22%", "motion": "bends C₉H₇O₂N₃ groups"}, {"frequency_cm-1": 682, "symmetry": "Au", "relative_intensity": 0, "raman_active": false, "kinetic_energy": "N 64%, C 23%", "motion": "bends C₉H₇O₂N₃ groups"}, {"frequency_cm-1": 682, "symmetry": "Ag", "relative_intensity": null, "raman_active": true, "kinetic_energy": "N 64%, C 23%", "motion": "bends C₉H₇O₂N₃ groups"}, {"frequency_cm-1": 703, "symmetry": "Ag", "relative_intensity": null, "raman_active": true, "kinetic_energy": "C 56%, O 31%", "motion": "bends C₉H₇O₂N₃ groups"}, {"frequency_cm-1": 707, "symmetry": "Au", "relative_intensity": 0, "raman_active": false, "kinetic_energy": "C 77%, H 19%", "motion": "bends C₉H₇O₂N₃ groups"}, {"frequency_cm-1": 710, "symmetry": "Ag", "relative_intensity": null, "raman_active": true, "kinetic_energy": "C 76%, H 17%", "motion": "bends C₉H₇O₂N₃ groups"}, {"frequency_cm-1": 721, "symmetry": "Au", "relative_intensity": 0, "raman_active": false, "kinetic_energy": "C 63%, O 26%", "motion": "bends C₉H₇O₂N₃ groups"}, {"frequency_cm-1": 782, "symmetry": "Au", "relative_intensity": 1, "raman_active": false, "kinetic_energy": "C 76%, H 17%", "motion": "bends C₉H₇O₂N₃ groups"}, {"frequency_cm-1": 783, "symmetry": "Ag", "relative_intensity": null, "raman_active": true, "kinetic_energy": "C 76%, H 17%", "motion": "bends C₉H₇O₂N₃ groups"}, {"frequency_cm-1": 820, "symmetry": "Ag", "relative_intensity": null, "raman_active": true, "kinetic_energy": "C 59%, O 28%", "motion": "stretches C–C symmetrically"}, {"frequency_cm-1": 828, "symmetry": "Au", "relative_intensity": 0, "raman_active": false, "kinetic_energy": "H 61%, C 32%", "motion": "bends C₉H₇O₂N₃ groups"}, {"frequency_cm-1": 828, "symmetry": "Ag", "relative_intensity": null, "raman_active": true, "kinetic_energy": "H 63%, C 31%", "motion": "bends C₉H₇O₂N₃ groups"}, {"frequency_cm-1": 833, "symmetry": "Au", "relative_intensity": 0, "raman_active": false, "kinetic_energy": "C 46%, O 38%, H 15%"}, {"frequency_cm-1": 847, "symmetry": "Au", "relative_intensity": 0, "raman_active": false, "kinetic_energy": "H 71%, C 27%", "motion": "bends C₉H₇O₂N₃ groups"}, {"frequency_cm-1": 847, "symmetry": "Ag", "relative_intensity": null, "raman_active": true, "kinetic_energy": "H 73%, C 26%", "motion": "bends C₉H₇O₂N₃ groups"}, {"frequency_cm-1": 874, "symmetry": "Au", "relative_intensity": 0, "raman_active": false, "kinetic_energy": "H 51%, C 47%", "motion": "bends C₉H₇O₂N₃ groups"}, {"frequency_cm-1": 877, "symmetry": "Ag", "relative_intensity": null, "raman_active": true, "kinetic_energy": "H 53%, C 45%", "motion": "bends C₉H₇O₂N₃ groups"}, {"frequency_cm-1": 895, "symmetry": "Au", "relative_intensity": 0, "raman_active": false, "kinetic_energy": "H 73%, C 25%", "motion": "bends C₉H₇O₂N₃ groups"}, {"frequency_cm-1": 895, "symmetry": "Ag", "relative_intensity": null, "raman_active": true, "kinetic_energy": "H 73%, C 25%", "motion": "bends C₉H₇O₂N₃ groups"}, {"frequency_cm-1": 987, "symmetry": "Ag", "relative_intensity": null, "raman_active": true, "kinetic_energy": "H 73%, C 26%", "motion": "bends C₉H₇O₂N₃ groups"}, {"frequency_cm-1": 988, "symmetry": "Au", "relative_intensity": 0, "raman_active": false, "kinetic_energy": "H 71%, C 27%", "motion": "bends C₉H₇O₂N₃ groups"}, {"frequency_cm-1": 989, "symmetry": "Au", "relative_intensity": 2, "raman_active": false, "kinetic_energy": "C 45%, N 45%", "motion": "bends C₉H₇O₂N₃ groups"}, {"frequency_cm-1": 991, "symmetry": "Ag", "relative_intensity": null, "raman_active": true, "kinetic_energy": "C 42%, N 39%, H 19%", "motion": "bends C₉H₇O₂N₃ groups"}, {"frequency_cm-1": 995, "symmetry": "Ag", "relative_intensity": null, "raman_active": true, "kinetic_energy": "H 83%", "motion": "bends C₉H₇O₂N₃ groups"}, {"frequency_cm-1": 998, "symmetry": "Au", "relative_intensity": 0, "raman_active": false, "kinetic_energy": "H 74%, C 26%", "motion": "bends C₉H₇O₂N₃ groups"}, {"frequency_cm-1": 1003, "symmetry": "Ag", "relative_intensity": null, "raman_active": true, "kinetic_energy": "H 63%, C 25%", "motion": "bends C₉H₇O₂N₃ groups"}, {"frequency_cm-1": 1006, "symmetry": "Ag", "relative_intensity": null, "raman_active": true, "kinetic_energy": "N 53%, C 29%, H 17%", "motion": "bends C₉H₇O₂N₃ groups"}, {"frequency_cm-1": 1007, "symmetry": "Au", "relative_intensity": 0, "raman_active": false, "kinetic_energy": "N 63%, C 30%", "motion": "bends C₉H₇O₂N₃ groups"}, {"frequency_cm-1": 1022, "symmetry": "Au", "relative_intensity": 1, "raman_active": false, "kinetic_energy": "H 73%, C 23%", "motion": "bends C₉H₇O₂N₃ groups"}, {"frequency_cm-1": 1033, "symmetry": "Ag", "relative_intensity": null, "raman_active": true, "kinetic_energy": "C 67%, H 31%", "motion": "bends C₉H₇O₂N₃ groups"}, {"frequency_cm-1": 1037, "symmetry": "Au", "relative_intensity": 0, "raman_active": false, "kinetic_energy": "C 49%, H 48%", "motion": "bends C₉H₇O₂N₃ groups"}, {"frequency_cm-1": 1066, "symmetry": "Au", "relative_intensity": 0, "raman_active": false, "kinetic_energy": "N 38%, C 36%, H 26%"}, {"frequency_cm-1": 1067, "symmetry": "Ag", "relative_intensity": null, "raman_active": true, "kinetic_energy": "N 39%, C 36%, H 25%"}, {"frequency_cm-1": 1131, "symmetry": "Au", "relative_intensity": 0, "raman_active": false, "kinetic_energy": "H 73%, C 24%", "motion": "bends C₉H₇O₂N₃ groups"}, {"frequency_cm-1": 1132, "symmetry": "Ag", "relative_intensity": null, "raman_active": true, "kinetic_energy": "H 74%, C 23%", "motion": "bends C₉H₇O₂N₃ groups"}, {"frequency_cm-1": 1152, "symmetry": "Au", "relative_intensity": 0, "raman_active": false, "kinetic_energy": "C 57%, H 23%, O 18%"}, {"frequency_cm-1": 1156, "symmetry": "Ag", "relative_intensity": null, "raman_active": true, "kinetic_energy": "C 55%, H 25%, O 18%"}, {"frequency_cm-1": 1170, "symmetry": "Au", "relative_intensity": 0, "raman_active": false, "kinetic_energy": "H 40%, C 38%, N 20%"}, {"frequency_cm-1": 1170, "symmetry": "Ag", "relative_intensity": null, "raman_active": true, "kinetic_energy": "H 40%, C 38%, N 20%"}, {"frequency_cm-1": 1196, "symmetry": "Ag", "relative_intensity": null, "raman_active": true, "kinetic_energy": "H 75%, C 15%", "motion": "bends C₉H₇O₂N₃ groups"}, {"frequency_cm-1": 1196, "symmetry": "Au", "relative_intensity": 0, "raman_active": false, "kinetic_energy": "H 78%", "motion": "bends C₉H₇O₂N₃ groups"}, {"frequency_cm-1": 1236, "symmetry": "Au", "relative_intensity": 2, "raman_active": false, "kinetic_energy": "H 64%, N 25%", "motion": "bends C₉H₇O₂N₃ groups"}, {"frequency_cm-1": 1236, "symmetry": "Ag", "relative_intensity": null, "raman_active": true, "kinetic_energy": "H 65%, N 24%", "motion": "bends C₉H₇O₂N₃ groups"}, {"frequency_cm-1": 1256, "symmetry": "Au", "relative_intensity": 0, "raman_active": false, "kinetic_energy": "N 38%, C 35%, H 27%"}, {"frequency_cm-1": 1256, "symmetry": "Ag", "relative_intensity": null, "raman_active": true, "kinetic_energy": "N 38%, C 35%, H 26%", "motion": "stretches C–N"}, {"frequency_cm-1": 1301, "symmetry": "Au", "relative_intensity": 6, "raman_active": false, "kinetic_energy": "C 38%, N 36%, H 26%", "motion": "stretches C–N"}, {"frequency_cm-1": 1302, "symmetry": "Ag", "relative_intensity": null, "raman_active": true, "kinetic_energy": "C 37%, N 35%, H 27%", "motion": "stretches C–N"}, {"frequency_cm-1": 1316, "symmetry": "Ag", "relative_intensity": null, "raman_active": true, "kinetic_energy": "C 54%, H 26%, O 19%"}, {"frequency_cm-1": 1329, "symmetry": "Au", "relative_intensity": 7, "raman_active": false, "kinetic_energy": "C 45%, H 40%"}, {"frequency_cm-1": 1336, "symmetry": "Ag", "relative_intensity": null, "raman_active": true, "kinetic_energy": "H 62%, C 30%", "motion": "bends C₉H₇O₂N₃ groups"}, {"frequency_cm-1": 1338, "symmetry": "Au", "relative_intensity": 9, "raman_active": false, "kinetic_energy": "H 54%, C 35%", "motion": "bends C₉H₇O₂N₃ groups"}, {"frequency_cm-1": 1374, "symmetry": "Ag", "relative_intensity": null, "raman_active": true, "kinetic_energy": "C 66%, N 26%"}, {"frequency_cm-1": 1374, "symmetry": "Au", "relative_intensity": 0, "raman_active": false, "kinetic_energy": "C 62%, N 28%"}, {"frequency_cm-1": 1390, "symmetry": "Au", "relative_intensity": 2, "raman_active": false, "kinetic_energy": "C 73%, N 20%"}, {"frequency_cm-1": 1391, "symmetry": "Ag", "relative_intensity": null, "raman_active": true, "kinetic_energy": "C 71%, N 22%"}, {"frequency_cm-1": 1434, "symmetry": "Au", "relative_intensity": 2, "raman_active": false, "kinetic_energy": "C 54%, N 25%, H 21%"}, {"frequency_cm-1": 1435, "symmetry": "Ag", "relative_intensity": null, "raman_active": true, "kinetic_energy": "C 57%, N 21%, H 21%"}, {"frequency_cm-1": 1463, "symmetry": "Au", "relative_intensity": 0, "raman_active": false, "kinetic_energy": "C 46%, H 32%, N 20%"}, {"frequency_cm-1": 1465, "symmetry": "Ag", "relative_intensity": null, "raman_active": true, "kinetic_energy": "C 49%, N 28%, H 21%"}, {"frequency_cm-1": 1472, "symmetry": "Au", "relative_intensity": 4, "raman_active": false, "kinetic_energy": "H 51%, C 38%", "motion": "bends C₉H₇O₂N₃ groups"}, {"frequency_cm-1": 1506, "symmetry": "Ag", "relative_intensity": null, "raman_active": true, "kinetic_energy": "H 44%, C 37%, O 18%"}, {"frequency_cm-1": 1530, "symmetry": "Ag", "relative_intensity": null, "raman_active": true, "kinetic_energy": "C 60%, H 30%"}, {"frequency_cm-1": 1532, "symmetry": "Au", "relative_intensity": 0, "raman_active": false, "kinetic_energy": "C 61%, H 29%"}, {"frequency_cm-1": 1548, "symmetry": "Au", "relative_intensity": 2, "raman_active": false, "kinetic_energy": "C 58%, N 23%, H 19%", "motion": "stretches C–N"}, {"frequency_cm-1": 1549, "symmetry": "Ag", "relative_intensity": null, "raman_active": true, "kinetic_energy": "C 57%, N 24%, H 19%", "motion": "stretches C–N"}, {"frequency_cm-1": 1613, "symmetry": "Au", "relative_intensity": 1, "raman_active": false, "kinetic_energy": "C 89%", "motion": "stretches C–C"}, {"frequency_cm-1": 1615, "symmetry": "Ag", "relative_intensity": null, "raman_active": true, "kinetic_energy": "C 86%", "motion": "stretches C–C"}, {"frequency_cm-1": 1632, "symmetry": "Au", "relative_intensity": 7, "raman_active": false, "kinetic_energy": "C 90%", "motion": "stretches C–C antisymmetrically"}, {"frequency_cm-1": 1635, "symmetry": "Ag", "relative_intensity": null, "raman_active": true, "kinetic_energy": "C 88%", "motion": "stretches C–C"}, {"frequency_cm-1": 1646, "symmetry": "Ag", "relative_intensity": null, "raman_active": true, "kinetic_energy": "C 64%, H 23%"}, {"frequency_cm-1": 1713, "symmetry": "Au", "relative_intensity": 17, "raman_active": false, "kinetic_energy": "C 66%, O 28%", "motion": "stretches C–O"}, {"frequency_cm-1": 2730, "symmetry": "Ag", "relative_intensity": null, "raman_active": true, "kinetic_energy": "H 91%", "motion": "stretches O–H"}, {"frequency_cm-1": 2858, "symmetry": "Au", "relative_intensity": 100, "raman_active": false, "kinetic_energy": "H 93%", "motion": "stretches O–H"}, {"frequency_cm-1": 3164, "symmetry": "Ag", "relative_intensity": null, "raman_active": true, "kinetic_energy": "H 92%", "motion": "stretches C–H"}, {"frequency_cm-1": 3164, "symmetry": "Au", "relative_intensity": 0, "raman_active": false, "kinetic_energy": "H 92%", "motion": "stretches C–H"}, {"frequency_cm-1": 3199, "symmetry": "Ag", "relative_intensity": null, "raman_active": true, "kinetic_energy": "H 92%", "motion": "stretches C–H"}, {"frequency_cm-1": 3199, "symmetry": "Au", "relative_intensity": 0, "raman_active": false, "kinetic_energy": "H 92%", "motion": "stretches C–H"}, {"frequency_cm-1": 3207, "symmetry": "Ag", "relative_intensity": null, "raman_active": true, "kinetic_energy": "H 92%", "motion": "stretches C–H"}, {"frequency_cm-1": 3207, "symmetry": "Au", "relative_intensity": 0, "raman_active": false, "kinetic_energy": "H 92%", "motion": "stretches C–H"}, {"frequency_cm-1": 3221, "symmetry": "Ag", "relative_intensity": null, "raman_active": true, "kinetic_energy": "H 92%", "motion": "stretches C–H"}, {"frequency_cm-1": 3221, "symmetry": "Au", "relative_intensity": 0, "raman_active": false, "kinetic_energy": "H 92%", "motion": "stretches C–H"}, {"frequency_cm-1": 3224, "symmetry": "Ag", "relative_intensity": null, "raman_active": true, "kinetic_energy": "H 91%", "motion": "stretches C–H"}, {"frequency_cm-1": 3225, "symmetry": "Au", "relative_intensity": 3, "raman_active": false, "kinetic_energy": "H 91%", "motion": "stretches C–H"}, {"frequency_cm-1": 3249, "symmetry": "Au", "relative_intensity": 0, "raman_active": false, "kinetic_energy": "H 91%", "motion": "stretches C–H"}, {"frequency_cm-1": 3249, "symmetry": "Ag", "relative_intensity": null, "raman_active": true, "kinetic_energy": "H 91%", "motion": "stretches C–H"}]}, "ground_state": {"method": "r²SCAN+rVV10", "program": "dft", "energy_above_hull_meV_per_atom": 228, "magnetic_order": "none"}, "notes_on_the_results": {"notes": ["The Born charges, as means over directions and each element's atoms, are 0.85 for Cu, 0.32 for C, −1.63 for O, −0.55 for N, 0.33 for H and −1.09 for Br. A line's dipole needn't follow from the mean Born charges, since their principal values run from 0.43 to 1.29 for Cu, from −1.77 to 4.30 for C, from −3.59 to −0.48 for O, from −2.04 to 0.11 for N, from 0.07 to 2.76 for H and from −1.40 to −0.84 for Br.", "The lowest vibration at Γ, at 21 cm⁻¹, is too near zero to tell whether the crystal would distort.", "A proton lies in a short hydrogen bond, which harmonic vibrations describe poorly.", "The remaining notes are on the crystal's structure and ground state.", "The crystal's relaxation moved far from the starting structure.", "Its volume ends 10% smaller and its cell's b ends 13% shorter than in the measured structure from which it began. The calculation leaves out thermal and zero-point expansion."]}, "run_times": {"this_property": ["r²SCAN+rVV10 finite-difference Γ-point phonons with their ground state, 2 runs (46 atoms): 49 min (56 k-points) and 2.2 h (196 k-points) on 16 vCPUs (Intel Xeon).", "r²SCAN DFPT permittivity and Born charges with their ground state (46 atoms, 56 k-points, further k-points of its own for the field's response): 55 s on 16 vCPUs (AMD EPYC).", "Together these used 48 vCPU-hours."]}}